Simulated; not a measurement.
{"formula": "In4Te3", "space_group": "Pnnm", "property": "the band gap in LAK, TASK, mTASK or HLE17, semilocal stand-ins for a hybrid", "method": {"name": "a meta-GGA made for gaps, starting from the crystal as relaxed in r²SCAN+rVV10", "program": "VASP 6.6.1", "settings": {"functional": "HLE17"}, "run_in": "HLE17", "in_general": "Each meta-GGA is self-consistent on the ground state's structure and magnetic order, without spin–orbit coupling. Against measured gaps, our mean signed errors for s–p semiconductors and for insulators over 4.5 eV were: TASK +0.1 and −0.5 eV, mTASK +0.4 and +0.5, LAK −0.2 and −2.4, HLE17 −0.3 and −1.7, and r²SCAN −0.6 and −2.5. All were low for oxides with empty d shells, and TASK averaged −0.7 in oxides and fluorides. VASP gives the levels, and our own scripts find the band edges. Any check in GPAW calls Libxc through a wrapper of our own for LAK and HLE17, and makes some of its PAW files afresh.", "caveats": ["HLE17's authors scaled its exchange and correlation empirically, partly to match semiconductors' measured band gaps, and this crystal may have been among those used."]}, "values": {"band_gap_in_HLE17_in_eV": 0.28, "excess_of_the_least_direct_gap_over_the_band_gap_in_HLE17_in_eV": 0}, "structure": {"cell": {"a": 12.838, "b": 15.713, "c": 4.454}, "sites": [["In", "4g", 0.0257, 0.1852, 0], ["In", "4g", 0.1063, 0.4292, 0], ["In", "4g", 0.1456, 0.0375, 0], ["In", "4g", 0.1554, 0.7145, 0], ["Te", "4g", 0.3525, 0.4241, 0], ["Te", "4g", 0.3598, 0.0961, 0], ["Te", "4g", 0.3628, 0.7758, 0]], "relaxed_in": "r²SCAN+rVV10", "starting_structure": "a measured one from the Crystallography Open Database"}, "notes_on_the_results": {"notes": ["Band gap in HLE17, by VASP, on the structure that r²SCAN+rVV10 gave: 0.28 eV, direct, at Γ.", "Band gap in r²SCAN+rVV10 itself, by our DFT code in the ground state: 0.33 eV, direct, at Γ."]}, "run_times": {"this_calculation": ["VASP, HLE17 ground state and band-edge search (28 atoms, 24 k-points): 75 min on 16 vCPUs (AMD EPYC)."]}}